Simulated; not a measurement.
{"material": "amorphous Ga₃₀Ge₁₀Te₄₄Se₁₆", "nominal_atomic_percent": {"Ga": 30.0, "Ge": 10.0, "Se": 16.0, "Te": 44.0}, "how_its_cells_were_made": "A learned potential (a NEP) cooled 6 melts of about 100 atoms (starting temperature 1200 K) at 0.7 K/ps, under 0.3 GPa, and another, PET-MAD, annealed them. VASP, in r²SCAN+rVV10 without spin, then relaxed each glass's atoms and volume at 0 K. The melts were cooled under a load, which was chosen to bring six trial glasses near their measured densities. So fast a quench leaves more disorder than a real glass has, and the composition may really crystallise or unmix.", "cell": "Number 6 of 6. One cell's values scatter about the glass's.", "atoms_in_the_cell": {"Ga": 30, "Ge": 10, "Se": 16, "Te": 44}, "structure": {"method": "A learned potential's quench, last relaxed in r²SCAN+rVV10 by our DFT code.", "cubic_cell_side_angstrom": 14.619, "positions_angstrom": {"Ga": [[5.34, 9.9, 3.14], [3.3, 1.33, 7.48], [4.4, 4.87, 6.75], [7.68, 2.87, 1.35], [8.32, 9.09, 12.03], [2.21, 2.71, 4.44], [0.7, 3.2, 11.89], [0.27, 13.94, 8.21], [11.89, 9.68, 13.89], [7.75, 7.11, 8.62], [11.99, 11.89, 6.09], [12.87, 9.16, 3.35], [8.48, 13.35, 11.63], [13.41, 2.53, 6.16], [9.8, 11.48, 9.41], [0.48, 7.96, 1.14], [5.76, 12.45, 5.19], [11.4, 12.5, 1.98], [4.9, 0.77, 13.91], [6.05, 1.76, 4.72], [9.84, 6.24, 11.78], [10.79, 2.7, 4.29], [11.38, 6.12, 4.71], [14.31, 4.29, 3.18], [1.31, 4.32, 0.47], [2.77, 12.18, 14.61], [2.18, 7.82, 8.57], [2.64, 14.36, 11.17], [7.29, 7.23, 5.34], [4.47, 8.54, 5.88]], "Ge": [[9.48, 2.57, 11.88], [13.95, 6.51, 11.95], [7.96, 4.71, 14.44], [1.94, 9.8, 11.27], [8.85, 0.87, 0.5], [0.13, 10.57, 8.32], [0.38, 11.61, 0.52], [7.22, 12.65, 2.04], [1.82, 6.52, 12.43], [11.56, 14.38, 9.86]], "Se": [[11.27, 10.94, 3.95], [5.33, 7.5, 3.81], [7.5, 6.91, 11.03], [3.0, 14.47, 0.43], [7.35, 3.34, 12.52], [2.88, 6.84, 6.44], [13.22, 7.59, 5.08], [2.66, 13.95, 8.72], [6.86, 5.37, 6.98], [0.48, 4.18, 5.48], [1.31, 5.96, 2.29], [10.07, 5.62, 14.05], [14.01, 10.57, 13.24], [4.44, 3.77, 4.52], [10.74, 12.43, 11.46], [2.23, 0.61, 5.48]], "Te": [[6.0, 1.26, 7.34], [11.22, 4.14, 6.49], [13.65, 13.62, 1.44], [7.86, 8.65, 14.58], [13.66, 4.34, 13.69], [14.57, 12.21, 6.1], [10.79, 4.25, 10.41], [2.98, 4.2, 13.06], [8.75, 0.81, 10.03], [1.01, 2.25, 2.09], [10.94, 1.27, 13.63], [3.47, 11.92, 12.07], [10.95, 8.69, 11.58], [4.98, 10.85, 0.78], [7.17, 13.77, 13.9], [3.19, 3.64, 8.63], [7.36, 11.14, 10.51], [8.15, 3.22, 3.93], [6.67, 9.15, 7.27], [2.74, 10.42, 8.56], [2.51, 8.33, 14.2], [14.23, 8.01, 8.75], [5.25, 14.28, 3.37], [7.62, 10.89, 4.12], [13.99, 12.33, 10.09], [0.38, 0.64, 12.13], [10.46, 9.85, 7.5], [14.56, 4.87, 9.96], [9.54, 14.24, 2.73], [10.04, 11.22, 0.2], [6.4, 13.17, 7.58], [13.83, 1.64, 8.52], [9.24, 7.25, 3.73], [6.08, 6.55, 14.51], [4.75, 1.19, 11.37], [10.34, 7.17, 8.11], [5.13, 2.66, 1.09], [3.62, 7.44, 10.72], [3.6, 10.85, 4.99], [12.44, 7.8, 1.05], [12.47, 0.76, 4.5], [11.8, 4.48, 2.54], [0.67, 10.06, 2.74], [10.35, 13.41, 7.49]]}}, "density": {"method": "The volume that VASP's r²SCAN+rVV10 gave after the learned potential's quench.", "known_error": "It was about 4% under the measured density in 32 chalcogenide glasses and films.", "g_per_cm3": 5.15}, "thermal_conductivity": {"method": "Calculated by the harmonic theory of Allen and Feldman, in r²SCAN+rVV10 without spin, by our plane-wave PAW DFT code. That relaxed the cell's atoms again at its volume, to 0.003 eV/Å, and found its force constants by perturbation theory, at 420 eV and Γ. They were interpolated to 4×4×4 wavevectors, with the long-ranged forces of the Born charges. A mode's diffusivity sums its couplings to the others by the heat flux, and we gave that sum's delta function a Gaussian's standard deviation of 0.37 meV, which is four spacings of the lower half of the modes. The modes have Bose–Einstein statistics, and the structure is frozen at every temperature. Anharmonicity, the long free paths of sound waves, any electrons' heat and a film's interfaces are left out.", "known_error": "It usually reads low, and it failed its check on changes. For about 35 chalcogenide glasses and films at room temperature, it gave a median of about 0.75 of the measured value, and 0.6 to 1.15 for eight in ten. Most bulk selenides read about 0.7, as did Ge₂Sb₂Te₅, the best-measured film, while one laboratory's films and two Te-rich glasses mostly read high. It followed the changes among bulk Ge–Ga–Se glasses, but among like tellurides it did worse than assuming none. Other temperatures are unchecked, and many such glasses soften or crystallise below 600 K.", "at_300_k_w_per_m_k": 0.159, "along_x_y_and_z_at_300_k_w_per_m_k": [0.139, 0.183, 0.155], "by_temperature_w_per_m_k": {"100 K": 0.144, "150 K": 0.152, "200 K": 0.156, "250 K": 0.158, "300 K": 0.159, "400 K": 0.16, "500 K": 0.161, "600 K": 0.161}}, "dielectric_response": {"method": "Perturbation theory in r²SCAN+rVV10 by our DFT code, on one shifted k-point, with the ions' part from the harmonic modes at Γ. One soft mode can dominate that part in a cell.", "known_error": "These weren't checked against measurements, and defect levels in a quenched cell's gap can inflate them. In 99 chalcogenide cells the electronic constant was a median 6% above that of a method in VASP, and the static one 9%. In this cell, the program warned that the k-points may be too few for this response.", "electronic_dielectric_constant": 9.81, "static_dielectric_constant": 15.2, "mean_born_charges_e": {"Ga": 2.41, "Ge": 1.96, "Se": -1.97, "Te": -1.37}}, "run_times": ["r²SCAN+rVV10 relaxation, perturbation theory with a field and Allen–Feldman sums in our DFT code (100 atoms): 3,930 s on 16 vCPUs (AMD EPYC)."]}